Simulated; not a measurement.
{"material": "amorphous SiO₂/largely crystalline HfO₂ with an oxide layer of 75% Yb and 25% Ba", "family": "dipole layers between amorphous silica and largely crystalline hafnia", "design": {"dopant": "Ba", "codopant": "Yb", "share": 75}, "added_cations_1e14_per_cm2": {"Ba": 1.81, "Yb": 5.44}, "method": "Learned potentials made this structure. NEP89 quenched the two films, and PET-MAD relaxed them, and then, with every mass set to 25 u, melted the middle of the stack at 5000 K, held it at 3200 K for 4.5 ps, cooled it to 1400 K in 9 ps and then to 100 K, and relaxed it. r²SCAN in VASP at 420 eV (PAW, Γ point, dipole correction) then relaxed it for up to 12 steps, towards 0.12 eV/Å. Atoms tagged 0 stayed where the potentials put them, and those tagged 2 moved as one body. A threshold shift is the vacuum step of a blank, which is the same stack with a layer of HfO₂, less this stack's. The learned potential is poor for open 4f shells, so it melted Lu in place of Yb, and only the DFT relaxation tells the two apart. There Yb is trivalent, with its 4f electrons held in the core, so their levels are left out of the gap. Our DFT code has no PAW file of Eu, Gd or Yb with 4f in the core, so VASP calculated these cells. The undoped ones are our DFT code's.", "check_against_measurements": "This method missed its check: for six elements, differences between mean shifts were 0.32 V off, where 0.25 was allowed and predicting no change gives 0.44. That supports a large change's direction, and not its size. The other quantities are unchecked. No measured shift was compared for Ba. No measured shift was compared for Yb.", "limits": "There is no silicon channel, gate metal or fixed charge, and the layer was put at the interface by hand. The potentials have no explicit long-range electrostatics. PET-MAD's energies favour large dipoles more than r²SCAN's do, so it probably exaggerates differences between layers. The slab's free faces can set its gap. The melt's height is fixed by an assumed volume for each oxide, which the added thickness mostly repeats.", "note": "This is one small glass. Its step scatters from glass to glass by 0.6 to 1.2 V, depending on the layer, so only the mean of many is a prediction. A state's shares are of its weight inside VASP's PAW spheres, and another division would give other shares.", "zero_of_the_shifts": "The blank only adds HfO₂ to HfO₂, which should shift nothing, yet its vacuum step lies 0.26 ± 0.05 V from that of the stack with no layer, for an unknown cause. So the zero of these shifts is unsure by about that much, and those from the blank were mostly more negative than the measured ones.", "threshold_shift_of_all_cells_V": {"mean": -0.688, "standard_error": 0.084, "cells": 128, "mean_from_the_stack_with_no_layer": -0.423}, "r2SCAN": {"vacuum_step_hafnia_less_silica_eV": -0.998, "slab_gap_eV": 3.768, "highest_filled_state_shares": {"Si": 0.0, "O": 0.89, "Hf": 0.06, "Yb": 0.05, "Ba": 0.0}, "lowest_empty_state_shares": {"Si": 0.0, "O": 0.16, "Hf": 0.83, "Yb": 0.01, "Ba": 0.0}, "threshold_shift_V": -0.696, "largest_force_left_eV_per_angstrom": 0.262, "dopants": {"Ba": {"effective_coordination_number": 4.92, "oxygen_bond_angstrom": 2.685, "share_of_its_oxygens_on_Si": 0.9, "share_of_its_oxygens_on_Hf": 0.2}, "Yb": {"effective_coordination_number": 5.04, "oxygen_bond_angstrom": 2.184, "share_of_its_oxygens_on_Si": 0.58, "share_of_its_oxygens_on_Hf": 0.42}}, "Si_O_Si_bridges": 39, "oxygens_on_one_Si": 18, "O_O_bonds": 0}, "structure_from_the_learned_potentials": {"cell_angstrom": [10.5, 10.5, 29.0], "elements": "Si O O O O O Si O O O O O Si Si O Si O O O Si O O O Si O Si Si Si O O Si Si O Si Si Si O O O Si Si O Si O O Si O O O O O Si O Si O O O O Si O Si O Si O O O O O O O O O O O O O O O Hf Hf O O O O O Hf Hf Hf Hf O O O O O O O Hf O Hf Hf O Hf O Hf Hf O O O O O Hf O O O O O O Hf O O O Hf O O Hf Hf O Hf O O Hf O Hf Hf O Hf O O O O O O Hf Hf O O Yb O O Yb Ba O O Yb O Yb Ba Yb O O O O Yb", "tags": "1101111100111111100001001000011101100010000010000010101010100010111001111112221212212121112122112122222122211121121221121211111222122122111222111111111111111111111", "positions_angstrom": [[9.677, 4.214, 12.802], [1.539, 10.343, 17.897], [5.498, 1.942, 7.614], [3.692, 9.919, 10.184], [8.808, 3.572, 14.056], [3.447, 7.282, 10.018], [2.29, 6.401, 9.277], [1.017, 4.397, 15.22], [8.62, 5.064, 6.514], [3.021, 6.167, 7.82], [2.487, 1.4, 11.743], [8.645, 4.572, 11.525], [4.475, 8.496, 10.22], [7.709, 2.504, 14.758], [7.526, 9.289, 12.185], [9.882, 7.14, 12.911], [6.973, 6.658, 11.621], [2.45, 4.68, 5.611], [6.457, 4.384, 7.843], [3.416, 8.642, 6.075], [3.221, 0.674, 7.254], [8.123, 5.882, 9.193], [1.993, 8.897, 6.871], [6.089, 3.212, 6.792], [0.631, 1.497, 16.298], [8.752, 9.887, 7.136], [2.376, 6.126, 6.306], [6.188, 8.374, 7.626], [5.011, 3.895, 5.788], [3.682, 1.925, 9.707], [6.48, 8.067, 12.347], [3.811, 0.849, 10.998], [9.232, 0.253, 5.837], [8.279, 6.044, 10.827], [0.342, 10.474, 16.796], [0.744, 7.982, 7.398], [3.233, 3.182, 7.607], [9.786, 8.64, 7.309], [1.047, 7.45, 8.914], [7.53, 5.58, 7.63], [8.826, 3.444, 6.415], [0.48, 1.343, 7.454], [0.002, 1.269, 5.895], [3.533, 9.895, 5.045], [5.028, 8.338, 11.72], [3.462, 3.5, 6.007], [7.404, 2.807, 5.944], [4.726, 8.61, 7.008], [8.807, 0.345, 8.456], [3.287, 2.171, 5.101], [1.501, 7.162, 18.341], [3.953, 1.818, 8.156], [0.363, 3.228, 12.398], [2.821, 0.724, 5.648], [1.868, 5.037, 10.003], [9.991, 2.781, 5.488], [6.165, 8.138, 14.0], [9.069, 2.975, 7.957], [1.479, 8.466, 14.562], [6.768, 6.92, 7.208], [9.789, 1.638, 8.514], [0.836, 6.633, 6.467], [2.334, 5.267, 15.291], [7.237, 9.408, 6.962], [5.187, 1.05, 11.732], [10.324, 1.918, 9.969], [10.302, 5.627, 13.27], [3.229, 7.18, 5.394], [1.272, 0.677, 5.134], [9.462, 7.08, 11.322], [6.254, 3.194, 14.855], [5.832, 8.51, 9.226], [1.108, 5.332, 20.125], [9.127, 5.415, 20.299], [9.072, 1.763, 20.221], [10.169, 5.388, 23.906], [2.112, 5.394, 23.945], [7.68, 3.646, 22.137], [2.485, 1.947, 18.004], [0.964, 0.138, 23.526], [3.653, 2.465, 16.459], [10.206, 3.637, 21.949], [2.113, 8.887, 23.945], [6.733, 7.072, 18.067], [4.914, 5.4, 23.887], [0.012, 0.085, 19.849], [3.544, 8.892, 22.411], [10.497, 3.561, 19.84], [2.581, 5.394, 18.721], [3.975, 8.844, 20.261], [4.915, 1.899, 23.889], [1.148, 1.81, 19.771], [10.206, 7.14, 21.949], [4.955, 7.144, 21.928], [3.089, 5.203, 16.744], [6.073, 1.966, 20.008], [8.797, 5.395, 22.433], [3.941, 9.032, 16.948], [8.796, 1.895, 22.433], [0.964, 7.14, 23.528], [7.682, 7.147, 22.138], [6.205, 0.148, 23.521], [4.914, 8.897, 23.885], [2.842, 8.769, 18.55], [0.966, 3.639, 23.528], [2.426, 0.14, 22.127], [4.954, 3.643, 21.932], [3.725, 0.595, 18.946], [9.23, 7.174, 18.392], [3.914, 5.42, 20.356], [6.206, 3.646, 23.52], [9.048, 3.648, 18.449], [6.488, 8.768, 19.964], [7.354, 5.397, 23.95], [3.502, 3.403, 19.008], [2.428, 3.643, 22.13], [10.169, 8.896, 23.905], [7.869, 8.822, 18.371], [1.133, 3.74, 18.043], [2.116, 1.889, 23.945], [7.738, 8.803, 16.29], [6.206, 7.147, 23.517], [6.494, 5.389, 20.028], [1.183, 8.967, 20.094], [5.355, 7.093, 19.829], [8.002, 5.492, 18.554], [6.77, 0.084, 18.285], [3.546, 1.892, 22.413], [7.357, 1.899, 23.955], [7.678, 0.149, 22.139], [5.279, 3.79, 19.8], [7.354, 8.898, 23.951], [3.544, 5.394, 22.413], [5.399, 0.028, 19.806], [2.426, 7.142, 22.126], [8.796, 8.898, 22.432], [9.099, 9.012, 20.208], [3.968, 6.956, 18.463], [3.511, 4.542, 14.428], [4.953, 0.145, 21.932], [10.174, 1.889, 23.902], [10.204, 0.136, 21.946], [0.086, 7.188, 19.856], [4.904, 4.111, 16.012], [8.547, 5.287, 16.555], [0.434, 9.305, 15.614], [1.483, 3.016, 10.651], [5.464, 6.051, 15.701], [2.808, 9.294, 14.339], [9.998, 3.667, 16.442], [7.535, 1.18, 11.239], [6.178, 3.826, 17.896], [7.783, 1.14, 13.891], [7.435, 6.779, 15.642], [0.603, 8.166, 13.226], [4.283, 7.927, 15.303], [2.38, 1.946, 14.212], [7.919, 9.558, 14.334], [2.137, 6.955, 15.057], [8.727, 7.542, 13.966], [8.3, 2.225, 16.247], [9.564, 10.352, 17.856], [7.634, 1.997, 18.358]]}, "structure_after_r2SCAN": {"cell_angstrom": [10.5, 10.5, 29.0], "elements": "Si O O O O O Si O O O O O Si Si O Si O O O Si O O O Si O Si Si Si O O Si Si O Si Si Si O O O Si Si O Si O O Si O O O O O Si O Si O O O O Si O Si O Si O O O O O O O O O O O O O O O Hf Hf O O O O O Hf Hf Hf Hf O O O O O O O Hf O Hf Hf O Hf O Hf Hf O O O O O Hf O O O O O O Hf O O O Hf O O Hf Hf O Hf O O Hf O Hf Hf O Hf O O O O O O Hf Hf O O Yb O O Yb Ba O O Yb O Yb Ba Yb O O O O Yb", "tags": "1101111100111111100001001000011101100010000010000010101010100010111001111112221212212121112122112122222122211121121221121211111222122122111222111111111111111111111", "positions_angstrom": [[10.098, 4.342, 12.657], [2.277, 10.475, 17.577], [5.498, 1.942, 7.614], [3.87, 9.85, 10.179], [9.298, 3.715, 13.942], [3.497, 7.237, 10.044], [2.313, 6.403, 9.283], [1.667, 4.388, 14.895], [8.62, 5.064, 6.514], [3.021, 6.167, 7.82], [2.364, 1.186, 11.589], [9.01, 4.659, 11.426], [4.581, 8.397, 10.252], [8.255, 2.572, 14.541], [7.66, 9.433, 11.959], [10.363, 7.274, 12.66], [7.326, 6.724, 11.574], [2.45, 4.68, 5.611], [6.457, 4.384, 7.843], [3.416, 8.642, 6.075], [3.221, 0.674, 7.254], [8.238, 5.886, 9.133], [1.993, 8.897, 6.871], [6.089, 3.212, 6.792], [1.228, 1.545, 15.924], [8.752, 9.887, 7.136], [2.376, 6.126, 6.306], [6.188, 8.374, 7.626], [5.011, 3.895, 5.788], [3.759, 1.875, 9.714], [6.751, 8.122, 12.228], [3.793, 0.759, 10.999], [9.232, 0.253, 5.837], [8.588, 6.107, 10.729], [1.05, 10.533, 16.481], [0.744, 7.982, 7.398], [3.233, 3.182, 7.607], [9.786, 8.64, 7.309], [1.088, 7.468, 8.91], [7.53, 5.58, 7.63], [8.826, 3.444, 6.415], [0.48, 1.343, 7.454], [0.002, 1.269, 5.895], [3.533, 9.895, 5.045], [5.224, 8.195, 11.71], [3.462, 3.5, 6.007], [7.404, 2.807, 5.944], [4.726, 8.61, 7.008], [8.807, 0.345, 8.456], [3.287, 2.171, 5.101], [2.281, 7.27, 18.055], [3.953, 1.818, 8.156], [0.758, 3.334, 12.281], [2.821, 0.724, 5.648], [1.885, 5.026, 9.964], [9.991, 2.781, 5.488], [6.618, 8.201, 13.89], [9.069, 2.975, 7.957], [2.083, 8.474, 14.245], [6.768, 6.92, 7.208], [9.789, 1.638, 8.514], [0.836, 6.633, 6.467], [2.961, 5.289, 14.966], [7.237, 9.408, 6.962], [5.049, 1.112, 11.902], [10.301, 1.931, 9.972], [10.701, 5.767, 13.113], [3.229, 7.18, 5.394], [1.272, 0.677, 5.134], [9.813, 7.151, 11.111], [6.771, 3.187, 14.581], [5.893, 8.448, 9.223], [1.904, 5.421, 19.8], [9.956, 5.504, 19.985], [9.871, 1.837, 19.92], [11.035, 5.46, 23.578], [2.978, 5.466, 23.617], [8.546, 3.717, 21.809], [3.227, 2.029, 17.772], [1.83, 0.21, 23.198], [4.297, 2.55, 16.205], [11.072, 3.709, 21.62], [2.979, 8.959, 23.617], [7.525, 7.145, 17.753], [5.779, 5.472, 23.559], [0.788, 0.18, 19.539], [4.41, 8.964, 22.083], [11.277, 3.654, 19.515], [3.349, 5.499, 18.414], [4.796, 8.908, 19.943], [5.781, 1.971, 23.561], [1.916, 1.898, 19.493], [11.072, 7.211, 21.621], [5.82, 7.216, 21.6], [3.732, 5.317, 16.424], [6.813, 2.04, 19.705], [9.663, 5.467, 22.105], [4.619, 9.206, 16.659], [9.662, 1.967, 22.105], [1.83, 7.212, 23.2], [8.548, 7.219, 21.81], [7.07, 0.22, 23.192], [5.779, 8.969, 23.557], [3.592, 8.89, 18.281], [1.831, 3.711, 23.2], [3.292, 0.212, 21.799], [5.819, 3.715, 21.604], [4.462, 0.677, 18.721], [10.013, 7.279, 18.098], [4.734, 5.525, 20.019], [7.072, 3.718, 23.192], [9.782, 3.726, 18.166], [7.285, 8.834, 19.65], [8.219, 5.469, 23.622], [4.236, 3.508, 18.73], [3.294, 3.715, 21.802], [11.035, 8.968, 23.577], [8.644, 8.918, 18.072], [1.861, 3.792, 17.736], [2.981, 1.961, 23.617], [8.416, 8.912, 16.036], [7.072, 7.219, 23.189], [7.289, 5.447, 19.676], [1.988, 9.081, 19.776], [6.149, 7.164, 19.482], [8.823, 5.602, 18.264], [7.536, 0.165, 18.005], [4.411, 1.964, 22.085], [8.222, 1.971, 23.627], [8.544, 0.221, 21.811], [6.036, 3.871, 19.473], [8.219, 8.97, 23.623], [4.41, 5.466, 22.085], [6.176, 0.095, 19.502], [3.291, 7.214, 21.798], [9.662, 8.97, 22.103], [9.922, 9.082, 19.921], [4.741, 7.064, 18.11], [4.178, 4.601, 14.135], [5.818, 0.217, 21.604], [11.039, 1.961, 23.573], [11.07, 0.208, 21.618], [0.881, 7.296, 19.545], [5.558, 4.176, 15.776], [9.274, 5.373, 16.281], [1.128, 9.322, 15.355], [1.582, 2.936, 10.485], [6.158, 6.063, 15.506], [3.45, 9.241, 14.045], [10.674, 3.664, 16.13], [7.444, 1.335, 11.14], [6.833, 3.844, 17.567], [8.304, 1.259, 13.597], [8.085, 6.86, 15.428], [1.174, 8.209, 12.91], [4.823, 7.866, 15.166], [3.14, 1.977, 13.95], [8.298, 9.685, 14.092], [2.676, 6.95, 14.75], [9.247, 7.803, 13.692], [8.885, 2.262, 15.998], [10.309, 10.394, 17.589], [8.358, 2.084, 18.108]]}, "run_times": ["melt and quench of 2 cells with the learned potential PET-MAD, 64 runs (163 atoms): 3,443 to 9,035 s each on 4 vCPUs (AMD EPYC, Intel Xeon).", "r²SCAN relaxation in VASP, 128 runs (163 atoms): 1,469 to 5,126 s each on 16 vCPUs (AMD EPYC, Intel Xeon).", "HSE06 single point in VASP, 4 runs (163 atoms): 1,320 to 2,649 s each on 16 vCPUs (AMD EPYC, Intel Xeon)."]}